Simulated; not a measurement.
{"material": "LaNi5P3", "space_group": "Cmcm (63)", "method": "Plane-wave PAW DFT in our DFT code, on a perfect, fully ordered crystal, which may really be disordered, or stable only at another pressure or temperature. The main method, r²SCAN, relaxed it at 0 K within its space group, and searched its primitive cell for a lower electronic or magnetic state. Its Fermi surface is in r²SCAN, PBEsol, LAK (the meta-GGA of Lebeda, Aschebrock and Kümmel), HSE06 and r²SCAN with spin–orbit coupling, all from that structure and any moments, with no further search. Spin–orbit coupling is left out unless it's named. The interpolated bands were cut into sheets at a row of energies, for a thermal mean at 295 K, and Chambers's formula was summed over the electrons' semiclassical orbits on them, without magnetic breakdown. Except in any section on phonons, the scattering isn't calculated. Every state is assumed to have either the same mean free path λ or the same relaxation time, whose size then cancels from the weak-field Hall coefficient. In r²SCAN, PBEsol, LAK and r²SCAN with spin–orbit coupling the sheets are the program's coarser ones, since the run with the usual ones failed. The Hall tensors for assumed scattering in r²SCAN, PBEsol, LAK and r²SCAN with spin–orbit coupling, at 295 K, and any bands' parts of them, come instead from further runs, in which our own code summed the weak-field limit of Chambers's formula over the sheets' triangles, with no orbits. Those sheets were cut at the usual accuracy.", "definitions": "The Hall tensor R is that of E = (R B) × J, and is negative for electrons. Its mean is a third of its trace. The Hall density is 1/|eR|, from that mean, and counts the carriers only for a single round pocket. ρλ is the resistivity times an equal path, and its mean is that of the mean conductivity. The Hall mobility is the size of the mean R over the mean resistivity, so in an anisotropic metal it mixes directions. It's left out where the anisotropy is extreme, or puts it above the mobility for every choice of axes. The ballistic conductance is per area of the named plane. x lies along a, y in the plane of a and b, and z at right angles to both.", "tests": "Our tests, as shares of a Hall tensor's largest component (or of 0.5e-10 m³/C, if that is more), for assumed scattering: in the main method, finer meshes and sheets moved about 4,000 metals' tensors at 0 K by a median 0.3%, about one in 100 by over 10%, and the worst by 56%. Our own sum over the triangles stands in for the orbits where the usual sheets failed, where ρλ differs over tenfold between directions, or where the tensors at 0 and 295 K lie very far apart. In PBEsol, VASP with BoltzTraP2 repeated 131 cells of up to 8 atoms within a median 2.5% for equal paths and 5% for equal times, though a tenth were over about 20% off, and the worst 73%. The finer settings moved the mean transverse magnetoresistance at 100 T nm by a median 0.3% of itself and up to 20%, where it's over 0.001%. HSE06's k-mesh is twice as coarse as the others', and neither it nor the phonons' meshes were tested.", "lab_check": "Our Hall coefficients missed their lab check, which was fixed beforehand for equal paths. In 15 nonmagnetic compounds at room temperature, two of them silicides and none an aluminide, the main method's differed from the measured ones by a median 59%, with one sign wrong, and 5 of 14 elements' signs were wrong too. For equal times the compounds' differed by 57%, with no sign wrong. With the phonons' own scattering they differed by 39%, with no sign wrong, in the 14 that gave a value. Most of the measurements are of films or were read off figures, and three doubtful ones were left out. Other studies of three of our worst misses, which we looked for only afterwards, differ from those used by up to tenfold and lie nearer to ours, so these figures may overstate our errors up to twofold.", "doubts": ["Some of these results are doubtful; see the notes after them."], "with_the_phonons'_scattering": "Its phonons weren't calculated, so its stability is unchecked too.", "Hall_coefficient_at_295_K_for_assumed_scattering_1e-10_m3_C": {"r²SCAN": {"equal_mean_free_paths": {"field along a": 2.12, "field along b": 0.543, "field along c": 2.76, "mean": 1.81}, "equal_relaxation_times": {"field along a": 3.7, "field along b": 0.042, "field along c": 3.22, "mean": 2.32}}, "PBEsol": {"equal_mean_free_paths": {"field along a": 1.43, "field along b": 0.125, "field along c": 2.94, "mean": 1.5}, "equal_relaxation_times": {"field along a": 3.29, "field along b": 0.06, "field along c": 3.61, "mean": 2.32}}, "LAK": {"equal_mean_free_paths": {"field along a": 2.38, "field along b": 0.63, "field along c": 3.05, "mean": 2.02}, "equal_relaxation_times": {"field along a": 3.4, "field along b": 0.116, "field along c": 3.28, "mean": 2.27}}, "HSE06": {"equal_mean_free_paths": {"field along a": 1.71, "field along b": 1.49, "field along c": 2.16, "mean": 1.78}, "equal_relaxation_times": {"field along a": 3.02, "field along b": 1.7, "field along c": 2.52, "mean": 2.41}}, "r²SCAN with spin–orbit coupling": {"equal_mean_free_paths": {"field along a": 2.18, "field along b": 0.408, "field along c": 2.43, "mean": 1.67}, "equal_relaxation_times": {"field along a": 3.98, "field along b": -0.051, "field along c": 3.46, "mean": 2.46}}}, "its_mean_for_equal_paths": {"sign": "All 5 methods with a value have it positive, though they share that assumption.", "range_across_methods_1e-10_m3_C": 0.52, "as_percent_of_their_mean_size": 30.0}, "from_that_mean": {"r²SCAN": {"sign": "as of holes", "Hall_density_1e22_per_cm3": 3.45, "Hall_density_per_atom": 0.462, "Hall_mobility_for_each_nm_of_path_cm2_V_s": 1.01}, "PBEsol": {"sign": "as of holes", "Hall_density_1e22_per_cm3": 4.16, "Hall_density_per_atom": 0.557, "Hall_mobility_for_each_nm_of_path_cm2_V_s": 0.846}, "LAK": {"sign": "as of holes", "Hall_density_1e22_per_cm3": 3.09, "Hall_density_per_atom": 0.413, "Hall_mobility_for_each_nm_of_path_cm2_V_s": 1.11}, "HSE06": {"sign": "as of holes", "Hall_density_1e22_per_cm3": 3.5, "Hall_density_per_atom": 0.468, "Hall_mobility_for_each_nm_of_path_cm2_V_s": 0.984}, "r²SCAN with spin–orbit coupling": {"sign": "as of holes", "Hall_density_1e22_per_cm3": 3.74, "Hall_density_per_atom": 0.5, "Hall_mobility_for_each_nm_of_path_cm2_V_s": 0.895}}, "by_band_in_r²SCAN_for_equal_paths": {"about": "The bands near the Fermi level, upwards in energy, but for those with next to no part. Two that a screw axis sticks together on a face of the zone count as one.", "bands": [{"percent_of_the_conductivity": 1.9, "part_of_the_mean_Hall_coefficient_1e-10_m3_C": 0.661}, {"percent_of_the_conductivity": 40.8, "part_of_the_mean_Hall_coefficient_1e-10_m3_C": 1.21}, {"percent_of_the_conductivity": 57.2, "part_of_the_mean_Hall_coefficient_1e-10_m3_C": -0.033}, {"percent_of_the_conductivity": 0.0, "part_of_the_mean_Hall_coefficient_1e-10_m3_C": -0.026}]}, "magnetoresistance": {"about": "The rise of the resistivity in a field, in % and to no finer than 0.001, for equal paths. It depends only on the field times the path. A mean is over fields and currents along x, y and z. These values have no lab check.", "transverse_mean": {"r²SCAN": {"100 T nm": 2.3, "1000 T nm": 44.0}, "PBEsol": {"100 T nm": 2.5, "1000 T nm": 46.0}, "LAK": {"100 T nm": 2.1, "1000 T nm": 42.0}, "HSE06": {"100 T nm": 1.8, "1000 T nm": 39.0}, "r²SCAN with spin–orbit coupling": {"100 T nm": 3.2, "1000 T nm": 67.0}}, "longitudinal_mean": {"r²SCAN": {"100 T nm": 0.9, "1000 T nm": 13.0}, "PBEsol": {"100 T nm": 0.96, "1000 T nm": 14.0}, "LAK": {"100 T nm": 0.8, "1000 T nm": 13.0}, "HSE06": {"100 T nm": 0.66, "1000 T nm": 12.0}, "r²SCAN with spin–orbit coupling": {"100 T nm": 0.78, "1000 T nm": 11.0}}, "in_r²SCAN_at_100_T_nm": {"field along x": {"current along x": 0.64, "current along y": 1.8, "current along z": 1.7}, "field along y": {"current along x": 1.6, "current along y": 1.2, "current along z": 2.9}, "field along z": {"current along x": 2.0, "current along y": 3.6, "current along z": 0.89}}}, "Fermi_surface": {"r²SCAN": {"rho_lambda_1e-16_ohm_m2": {"along a": 14.5, "along b": 21.2, "along c": 19.5, "mean": 17.9}, "mean_speed_1e5_m_s": 2.51, "ballistic_conductance_1e15_S_m2": {"(001)": 0.373, "(100)": 0.467, "(010)": 0.366, "(110)": 0.462, "(101)": 0.468, "(011)": 0.393, "(111)": 0.462}}, "PBEsol": {"rho_lambda_1e-16_ohm_m2": {"along a": 14.8, "along b": 20.7, "along c": 18.7, "mean": 17.7}, "mean_speed_1e5_m_s": 2.35, "ballistic_conductance_1e15_S_m2": {"(001)": 0.382, "(100)": 0.461, "(010)": 0.372, "(110)": 0.458, "(101)": 0.464, "(011)": 0.403, "(111)": 0.46}}, "LAK": {"rho_lambda_1e-16_ohm_m2": {"along a": 14.6, "along b": 21.3, "along c": 20.0, "mean": 18.2}, "mean_speed_1e5_m_s": 2.52, "ballistic_conductance_1e15_S_m2": {"(001)": 0.367, "(100)": 0.463, "(010)": 0.364, "(110)": 0.459, "(101)": 0.464, "(011)": 0.387, "(111)": 0.458}}, "HSE06": {"rho_lambda_1e-16_ohm_m2": {"along a": 14.9, "along b": 20.2, "along c": 20.5, "mean": 18.1}, "mean_speed_1e5_m_s": 3.68, "ballistic_conductance_1e15_S_m2": {"(001)": 0.359, "(100)": 0.459, "(010)": 0.378, "(110)": 0.456, "(101)": 0.461, "(011)": 0.393, "(111)": 0.455}}, "r²SCAN with spin–orbit coupling": {"rho_lambda_1e-16_ohm_m2": {"along a": 14.6, "along b": 21.4, "along c": 22.0, "mean": 18.7}, "mean_speed_1e5_m_s": 2.45, "ballistic_conductance_1e15_S_m2": {"(001)": 0.339, "(100)": 0.459, "(010)": 0.359, "(110)": 0.455, "(101)": 0.457, "(011)": 0.371, "(111)": 0.452}}}, "at_0_K": {"Hall_coefficient_1e-10_m3_C": {"r²SCAN": {"equal_mean_free_paths": {"field along a": 2.63, "field along b": 0.112, "field along c": 2.4, "mean": 1.71}, "equal_relaxation_times": {"field along a": 4.56, "field along b": -0.039, "field along c": 3.34, "mean": 2.62}}}, "largest_change_of_a_component_with_finer_meshes_and_sheets_in_r²SCAN": {"equal_mean_free_paths": {"1e-10_m3_C": 0.007, "percent_of_the_largest_component": 0.3}, "equal_relaxation_times": {"1e-10_m3_C": 0.006, "percent_of_the_largest_component": 0.1}}}, "copper_calculated_likewise": {"Hall_coefficient_at_295_K_1e-10_m3_C": {"with_the_phonons'_scattering": {"r²SCAN": -0.399, "PBEsol": -0.389, "RPBE": -0.477}, "equal_mean_free_paths": {"r²SCAN": -0.357, "PBEsol": -0.358, "LAK": -0.35, "HSE06": -0.375}, "equal_relaxation_times": {"r²SCAN": -0.452, "PBEsol": -0.453, "LAK": -0.444, "HSE06": -0.472}}, "transverse_magnetoresistance_at_100_T_nm_percent": {"r²SCAN": 0.027, "PBEsol": 0.027, "LAK": 0.027, "HSE06": 0.028}}, "structure_in_r²SCAN": {"conventional_cell": {"lengths_A": [3.6161, 11.6236, 11.4525], "angles_deg": [90.0, 90.0, 90.0]}, "primitive_vectors_A": [[1.808, -5.8118, 0.0], [1.808, 5.8118, 0.0], [0.0, 0.0, 11.4525]], "fractional_sites": [["La", 0.837, 0.163, 0.25], ["La", 0.163, 0.837, 0.75], ["Ni", 0.0, 0.0, 0.0], ["Ni", 0.0, 0.0, 0.5], ["Ni", 0.8019, 0.1981, 0.5682], ["Ni", 0.1981, 0.8019, 0.0682], ["Ni", 0.8019, 0.1981, 0.9318], ["Ni", 0.1981, 0.8019, 0.4318], ["Ni", 0.5503, 0.4497, 0.1453], ["Ni", 0.4497, 0.5503, 0.6453], ["Ni", 0.5503, 0.4497, 0.3547], ["Ni", 0.4497, 0.5503, 0.8547], ["P", 0.1154, 0.8846, 0.25], ["P", 0.8846, 0.1154, 0.75], ["P", 0.6184, 0.3816, 0.5375], ["P", 0.3816, 0.6184, 0.0375], ["P", 0.6184, 0.3816, 0.9625], ["P", 0.3816, 0.6184, 0.4625]]}, "notes_on_the_results": {"doubts": ["In HSE06 the program warned of a possible lower state, with a gap or unpaired spins, though true metals can get that warning too. None was searched for."]}, "run_times": ["r²SCAN relaxation of the crystal, with a search for lower electronic states, in our DFT code (18 atoms): 894 s on 32 vCPUs (AMD EPYC 9755).", "r²SCAN Fermi sheets at 295 K, with their orbits in a magnetic field, in our DFT code, in which at least one calculation stopped for want of memory: 492 s on 16 vCPUs (Intel Xeon).", "r²SCAN Fermi sheets at 295 K, with their orbits in a magnetic field, in our DFT code (18 atoms): 336 s on 16 vCPUs (Intel Xeon).", "r²SCAN Fermi sheets at 0 K, with their orbits in a magnetic field, in our DFT code, 2 runs (18 atoms): 163 to 218 s each on 16 vCPUs (AMD EPYC, Intel Xeon).", "PBEsol Fermi sheets at 295 K, with their orbits in a magnetic field, in our DFT code, in which at least one calculation stopped for want of memory: 480 s on 16 vCPUs (Intel Xeon).", "PBEsol Fermi sheets at 295 K, with their orbits in a magnetic field, in our DFT code (18 atoms): 79 s on 16 vCPUs (AMD EPYC).", "LAK Fermi sheets at 295 K, with their orbits in a magnetic field, in our DFT code, in which at least one calculation stopped for want of memory: 668 s on 16 vCPUs (Intel Xeon).", "LAK Fermi sheets at 295 K, with their orbits in a magnetic field, in our DFT code (18 atoms): 188 s on 16 vCPUs (AMD EPYC 9755).", "HSE06 Fermi sheets at 295 K, with their orbits in a magnetic field, in our DFT code (18 atoms): 377 s on 16 vCPUs (AMD EPYC).", "r²SCAN with spin–orbit coupling Fermi sheets at 295 K, with their orbits in a magnetic field, in our DFT code, in which at least one calculation stopped for want of memory: 717 s on 16 vCPUs (AMD EPYC).", "r²SCAN with spin–orbit coupling Fermi sheets at 295 K, with their orbits in a magnetic field, in our DFT code (18 atoms): 372 s on 16 vCPUs (AMD EPYC).", "r²SCAN Fermi sheets at 295 K, for the sum over their triangles, in our DFT code (18 atoms): 481 s on 16 vCPUs (AMD EPYC).", "PBEsol Fermi sheets at 295 K, for the sum over their triangles, in our DFT code, 2 runs (18 atoms): 78 to 399 s each on 16 vCPUs (AMD EPYC).", "LAK Fermi sheets at 295 K, for the sum over their triangles, in our DFT code, 2 runs (18 atoms): 120 to 464 s each on 16 vCPUs (AMD EPYC, Intel Xeon).", "r²SCAN with spin–orbit coupling Fermi sheets at 295 K, for the sum over their triangles, in our DFT code (18 atoms): 361 s on 16 vCPUs (AMD EPYC).", "r²SCAN with spin–orbit coupling Fermi sheets at 295 K, for the sum over their triangles, in our DFT code, in which at least one calculation stopped for want of memory: 193 s on 16 vCPUs (AMD EPYC).", "r²SCAN with spin–orbit coupling Fermi sheets at 295 K, for the sum over their triangles, in our DFT code (18 atoms): 2,270 s on 32 vCPUs (Intel Xeon)."]}